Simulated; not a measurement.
{"formula": "SrInPuBr6", "space_group": "P-31c", "property": "magnetic ordering temperature, exchange couplings and magnons", "method": {"name": "r²SCAN+U (U = 1 eV on Pu) fit to collinear orders' energies, with a classical Monte Carlo", "program": "The DFT code and UppASD 6.0.2", "known_error": "Our tests had too few crystals with such spins to give its error."}, "notes": ["These values belong to the calculated collinear order, which may well not be the real one, and another order would have others.", "The couplings are from the energies of collinear orders, with the relaxed crystal held. 9 runs were made, in cells of up to 36 atoms. The k-meshes have 9 to 18 points. The order's distortion, which is averaged out of the structure, is left out of these runs too. It lowers the calculated order, so the model can understate that order's stability and its ordering temperature.", "The remaining notes are on the crystal's structure and ground state.", "r²SCAN+U can choose the wrong magnetic order, or give one to a crystal that really has none."], "caution": "Some of these results are doubtful; see the notes after them.", "values": {"curie_temperature_K": null}, "structure": {"cell": {"a": 7.746, "c": 13.668}, "sites": [["Sr", "2c", "1/3", "2/3", 0.25], ["In", "2b", 0, 0, 0], ["Pu", "2d", "2/3", "1/3", 0.25], ["Br", "12i", 0.0158, 0.3693, 0.6301]], "relaxed_in": "r²SCAN+U (U = 1 eV on Pu)", "starting_structure": "a calculated one from the Alexandria database"}, "ground_state": {"method": "r²SCAN+U", "program": "dft", "energy_above_hull_meV_per_atom": 21, "magnetic_order": "ferromagnetic", "kind_of_order_is_decided_in_this_method": false}, "notes_on_the_results": {"notes": ["The fit is too poor for any of the figures below to be given as a value. Such a misfit comes from couplings of more than two spins, from orbitals that are filled differently in different orders, or from longer couplings than could be fitted.", "They are fitted to E = −Σ J e·e over pairs of unit vectors, so a positive J favours parallel spins. There are 2 couplings, out to 8.2 Å, which take in those of longer bonds. The fit misses the energies by 0.01 meV per spin, where those energies span 0.05 meV per spin. The spins are Pu 5.0 μB, by the orders' net moments. Spin–orbit coupling is left out, and the functional describes the f moments of Pu badly, so what follows may be far from the truth.", "No coupling reaches 0.01 meV, so its spins are as good as free, and there are no values.", "The remaining notes are on the crystal's structure and ground state.", "The ground state's moments on plutonium are the spins alone, without the orbital moments that spin–orbit coupling brings. The real moments on plutonium, and their order, may be quite different, or they may vanish.", "The magnetic order is undecided, since the lowest states are too close to rank with confidence. The spins lie 7.7 Å or more apart and hardly couple, so they would be paramagnetic at all but the lowest temperatures.", "An order of the f orbitals strains the crystal by up to 0.3% and shifts atoms by up to 0.02 Å, which is averaged out in the structure that is given."]}, "run_times": {"this_property": ["r²SCAN+U single point, 2 runs (18 atoms, 18 k-points, spin-polarised): 2.9 to 4.9 min each on 4 vCPUs (Intel Xeon).", "r²SCAN+U single point, 7 runs (36 atoms, spin-polarised): from 80 s to 2.5 min (both of those: 9 k-points) on 16 vCPUs (Intel Xeon), summing to 13 min.", "Together these used 3.9 vCPU-hours."]}}